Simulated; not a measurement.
{"formula": "FeRh3Ga4", "space_group": "P4/mmm", "property": "Bader charges", "method": {"name": "r²SCAN, with Bader's analysis of the density", "program": "our DFT code", "known_error": "In our tests on over 100 crystals, our DFT code's and VASP's mean charges of an element differed by 0.01 e in the median, and by about 0.3 e at most, in perchlorates, where our DFT code's match a calculation with all the electrons."}, "notes": ["Sites are numbered by element in the order of the structure's list, and are given only where an element's atoms differ by 0.05 e or more.", "A Bader charge is not an oxidation state: in a salt it's usually smaller, and in an alloy it also counts how the atoms share the space.", "Our own script averages the atoms' charges, and gives any maximum of the density on a bond between two like atoms of a non-metal or metalloid to those atoms.", "Electrons between the atoms, as in an electride, count as an atom's unless the density has a maximum there.", "The remaining notes are on the crystal's structure and ground state.", "r²SCAN puts the magnetic metals Cr, Fe and Co too low in energy beside many of their compounds, so one that has been made can seem unstable, most of all where that element is among its competing phases.", "r²SCAN can give a metal moments that are too large, or that the real one lacks, and can choose the wrong order."], "caution": "The crystal's structure or ground state is in some doubt; see the notes after the results.", "structure": {"cell": {"a": 2.965, "c": 12.155}, "sites": [["Fe", "1a", 0, 0, 0], ["Rh", "1b", 0, 0, 0.5], ["Rh", "2g", 0, 0, 0.2499], ["Ga", "2h", 0.5, 0.5, 0.1217], ["Ga", "2h", 0.5, 0.5, 0.3736]], "relaxed_in": "r²SCAN", "starting_structure": "a calculated one from the Alexandria database"}, "values": {"mean_charges_e": {"Fe": 0.05, "Rh": -0.69, "Ga": 0.5}, "charges_of_unlike_sites_e": {"Ga1": 0.33, "Ga2": 0.68}, "mean_basin_volumes_Å3": {"Fe": 12.3, "Rh": 16.2, "Ga": 11.4}}, "ground_state": {"method": "r²SCAN", "program": "our DFT code", "energy_above_hull_meV_per_atom": 55, "magnetic_order": "antiferromagnetic"}, "notes_on_the_results": {"notes": ["The remaining notes are on the crystal's structure and ground state.", "In its magnetic order, a distortion strains the crystal by up to 0.6%, which is averaged out in the structure that is given."]}, "run_times": {"this_property": ["Our DFT code, r²SCAN single point with Bader charges (16 atoms, 400 k-points, spin-polarised): 85 s on 16 vCPUs (AMD EPYC)."]}}